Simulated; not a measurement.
{"formula": "La2NiGa7", "space_group": "I4_1md", "property": "electric field gradients and quadrupole couplings", "method": {"name": "r²SCAN", "program": "dft", "known_error": "In our tests on 74 crystals, 83 quadrupole couplings of various elements lay typically 10% from the measured ones, and within 25% four times in five, though small ones can be far off."}, "notes": ["The gradients are for atoms at rest. Vzz is the tensor's principal value of largest size. A coupling is the size of eQVzz/h, for the isotope's tabulated quadrupole moment Q (Stone, IAEA, INDC(NDS)-0833, 2021). A site's number counts its element's sites in the structure's order."], "caution": "Some of these results are doubtful; see the notes after them.", "values": {"sites": {"La1": {"Vzz_1e21_V_per_m2": -6.72, "asymmetry": 0.7, "isotope": "139La", "quadrupole_coupling_size_MHz": 33.5, "highest_NQR_line_MHz": 6.8}, "La2": {"Vzz_1e21_V_per_m2": -6.37, "asymmetry": 0.62, "isotope": "139La", "quadrupole_coupling_size_MHz": 31.7, "highest_NQR_line_MHz": 6.52}, "Ni": {"Vzz_1e21_V_per_m2": null}, "Ga1": {"Vzz_1e21_V_per_m2": 1.23, "asymmetry": 0.7, "Vzz_axis": "along c (towards a neighbouring Ga)", "isotope": "69Ga", "quadrupole_coupling_size_MHz": 5.08, "highest_NQR_line_MHz": 2.74}, "Ga2": {"Vzz_1e21_V_per_m2": 0.85, "asymmetry": 0.41, "Vzz_axis": "along c (towards a neighbouring Ga)", "isotope": "69Ga", "quadrupole_coupling_size_MHz": 3.52, "highest_NQR_line_MHz": 1.81}, "Ga3": {"Vzz_1e21_V_per_m2": -3.69, "asymmetry": 0.12, "Vzz_axis": "along c (towards a neighbouring Ni)", "isotope": "69Ga", "quadrupole_coupling_size_MHz": 15.2, "highest_NQR_line_MHz": 7.64}, "Ga4": {"Vzz_1e21_V_per_m2": -7.34, "asymmetry": 0.77, "Vzz_axis": "at 34° to its shortest bond (to Ni)", "isotope": "69Ga", "quadrupole_coupling_size_MHz": 30.3, "highest_NQR_line_MHz": 16.6}}}, "structure": {"cell": {"a": 6.143, "c": 20.609}, "sites": [["La", "4a", 0, 0, 0], ["La", "4a", 0, 0, 0.4963], ["Ni", "4a", 0, 0, 0.6797], ["Ga", "4a", 0, 0, 0.1813], ["Ga", "4a", 0, 0, 0.3031], ["Ga", "4a", 0, 0, 0.793], ["Ga", "16c", 0.2317, 0.2582, 0.8723]], "relaxed_in": "r²SCAN", "starting_structure": "a guess, made by putting other elements into another crystal's structure, and relaxing or resizing it with learned potentials"}, "ground_state": {"method": "r²SCAN", "program": "dft", "energy_above_hull_meV_per_atom": 0, "magnetic_order": "none"}, "notes_on_the_results": {"notes": ["In 10²¹ V/m², Vzz comes out as +0.19 (asymmetry 0.75) at Ni. That isn't given as a value, since it changes much with the k-points.", "By Löwdin's projections, Ga1's p orbital along the axis of Vzz holds 0.73 electrons, and the two across it 0.77 each on average; Ga3's p orbital along the axis of Vzz holds 0.79 electrons, and the two across it 0.72 each on average; Ga4's p orbital along the axis of Vzz holds 0.83 electrons, and the two across it 0.65 each on average. These counts move charge from anions to cations, so they compare only between sites with like neighbours, and to about 0.03 electron. In our tests an imbalance of under 0.2 electron followed the gradient poorly.", "At La1 and La2, a coarser mesh of k-points may change the gradient by up to a quarter, or by 0.04 × 10²¹ V/m² where it is small.", "The remaining notes are on the crystal's structure and ground state.", "Learned potentials relaxed some other structures of this formula and put them higher, and DFT didn't calculate them, so one may still be lower."]}, "run_times": {"this_property": ["r²SCAN single point with electric field gradients, 2 runs (20 atoms): 24 s (243 k-points) and 60 s (512 k-points) on 16 vCPUs (AMD EPYC).", "r²SCAN single point (20 atoms, 243 k-points): 32 s on 16 vCPUs (AMD EPYC).", "Together these used 31 vCPU-minutes."]}}